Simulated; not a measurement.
{"formula": "Gd2GaSbO7", "space_group": "Imma", "property": "electric field gradients and quadrupole couplings", "method": {"name": "r²SCAN", "program": "dft", "known_error": "In our tests on 74 crystals, none a known magnet or with a U, 83 quadrupole couplings lay typically 10% from the measured ones, but small ones can be far off, and in four salts with nearly degenerate d orbitals Fe's Mössbauer splittings were mostly 1.6 to 3 times too large."}, "notes": ["The gradients are for atoms at rest. Vzz is the tensor's principal value of largest size. A coupling is the size of eQVzz/h, for the isotope's tabulated quadrupole moment Q (Stone, IAEA, INDC(NDS)-0833, 2021). A site's number counts its element's sites in the structure's order.", "Spin–orbit coupling is left out, which can move the gradients at and beside Gd and Sb. In our tests it moved some heavy elements' by next to nothing, and Bi's in Bi₂Se₃ by over half.", "The gradient at Gd1 and Gd2 is less sure than the known error says: in our tests on three metals, Gd's was 0.4 to 1.6 times the measured one.", "The gradients are those of the magnetic state, whose order, uneven filling of the orbitals or slight distortion can give a site a gradient or an asymmetry that the structure's symmetry forbids. Where it makes a site's atoms differ, the largest is given. An NQR line leaves out the hyperfine field of that order, which would split it.", "The remaining notes are on the crystal's structure and ground state.", "The gap in r²SCAN is typically 20 to 30% too narrow, by our tests.", "r²SCAN can choose the wrong magnetic order, or give one to a crystal that really has none."], "caution": "Some of these results are doubtful; see the notes after them.", "values": {"sites": {"Gd1": {"Vzz_1e21_V_per_m2": -17.6, "asymmetry": 0.36, "isotope": "155Gd", "quadrupole_coupling_size_MHz": 540, "highest_NQR_line_MHz": 276}, "Gd2": {"Vzz_1e21_V_per_m2": -26.0, "asymmetry": 0.23, "isotope": "155Gd", "quadrupole_coupling_size_MHz": 797, "highest_NQR_line_MHz": 402}, "Ga": {"Vzz_1e21_V_per_m2": -5.6, "asymmetry": 0.61, "isotope": "69Ga", "quadrupole_coupling_size_MHz": 23.2, "highest_NQR_line_MHz": 12.3}, "Sb": {"Vzz_1e21_V_per_m2": 13.3, "asymmetry": 0.28, "Vzz_axis": "along b", "isotope": "121Sb", "quadrupole_coupling_size_MHz": 175, "highest_NQR_line_MHz": 51.6}, "O1": {"Vzz_1e21_V_per_m2": 0.23, "asymmetry": 0.82, "isotope": "17O", "quadrupole_coupling_size_MHz": 0.141, "highest_NQR_line_MHz": 0.039}, "O2": {"Vzz_1e21_V_per_m2": -6.62, "asymmetry": 0.87, "isotope": "17O", "quadrupole_coupling_size_MHz": 4.1, "highest_NQR_line_MHz": 1.11}, "O3": {"Vzz_1e21_V_per_m2": -4.8, "asymmetry": 0.78, "isotope": "17O", "quadrupole_coupling_size_MHz": 2.97, "highest_NQR_line_MHz": 0.815}, "O4": {"Vzz_1e21_V_per_m2": 7.12, "asymmetry": 0.7, "isotope": "17O", "quadrupole_coupling_size_MHz": 4.41, "highest_NQR_line_MHz": 1.23}}}, "structure": {"cell": {"a": 7.212, "b": 7.331, "c": 10.262}, "sites": [["Gd", "4a", 0, 0, 0], ["Gd", "4c", 0.25, 0.25, 0.25], ["Ga", "4d", 0.25, 0.25, 0.75], ["Sb", "4b", 0, 0, 0.5], ["O", "4e", 0, 0.25, 0.1261], ["O", "4e", 0, 0.25, 0.4213], ["O", "4e", 0, 0.25, 0.8313], ["O", "16j", 0.2026, 0.0408, 0.6254]], "relaxed_in": "r²SCAN", "starting_structure": "a calculated one from the Materials Project"}, "ground_state": {"method": "r²SCAN", "program": "dft", "energy_above_hull_meV_per_atom": 1, "magnetic_order": "antiferromagnetic"}, "notes_on_the_results": {"notes": ["By Löwdin's projections, Sb's p orbital along the axis of Vzz holds 0.58 electrons, and the two across it 0.59 each on average. These counts move charge from anions to cations, so they compare only between sites with like neighbours, and to about 0.03 electron. In our tests an imbalance of under 0.2 electron followed the gradient poorly.", "Where the asymmetry is near 1, Vzz's sign and axis say little."]}, "run_times": {"this_property": ["r²SCAN single point with electric field gradients (22 atoms, 5×5×5 k-mesh, spin-polarised): 69 s on 16 vCPUs (Intel Xeon).", "r²SCAN single point (22 atoms, 5×5×5 k-mesh, spin-polarised): 2.8 min on 16 vCPUs (Intel Xeon).", "Together these used 63 vCPU-minutes."]}}